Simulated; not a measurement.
{"formula": "Y2RuPdGa4", "space_group": "Amm2", "property": "plasma frequency and Fermi velocity", "method": {"name": "r²SCAN", "program": "The DFT code and BoltzTraP2 26.3.1", "known_error": "In our tests on 28 metals, its plasma frequencies missed the measured ones by 13% in the median and were mostly too high, most of all in the magnets Fe and FeSn, at 1.7 and 2.6 times the measured."}, "notes": ["BoltzTraP2 interpolated the bands from 630 irreducible k-points. The sums over the Fermi surface are at 300 K, without spin–orbit coupling. The plasma frequency is Drude's, unscreened. All electrons are taken to have one mean free path λ, which isn't calculated. Correlations that make electrons heavier are left out."], "structure": {"cell": {"a": 6.623, "b": 4.356, "c": 10.126}, "sites": [["Y", "2a", 0, 0, 0], ["Y", "2b", 0.5, 0, 0.1667], ["Ru", "2a", 0, 0, 0.2848], ["Pd", "2b", 0.5, 0, 0.8794], ["Ga", "4c", 0.1936, 0, 0.7135], ["Ga", "4c", 0.3047, 0, 0.4477]], "relaxed_in": "r²SCAN", "starting_structure": "a calculated one from the Open Quantum Materials Database"}, "values": {"plasma_frequency_eV": 3.8, "rms_fermi_velocity_1e5_m_per_s": 3.87, "resistivity_times_mean_free_path_1e-16_ohm_m2": 14.4, "lowest_plasma_frequency_eV": 3.16, "highest_plasma_frequency_eV": 4.41, "resistivity_times_mean_free_path_along_best_axis_1e-16_ohm_m2": 11.4, "resistivity_times_mean_free_path_along_worst_axis_1e-16_ohm_m2": 20.4}, "ground_state": {"method": "r²SCAN", "program": "dft", "energy_above_hull_meV_per_atom": 37, "magnetic_order": "none"}, "notes_on_the_results": {"notes": ["The plasma frequency is 4.41 eV along b, 3.73 along c and 3.16 along a, with a root mean square of 3.80. On their own k-mesh, these sums have 0.67 states per eV and atom at the Fermi level.", "The resistivity times λ is 11.4 × 10⁻¹⁶ Ω m² along b, 14.0 along c and 20.4 along a, with a harmonic mean of 14.4."]}, "run_times": {"this_property": ["r²SCAN single point with band energies (8 atoms, 288 k-points, bands at 108 k-points): 33 s on 4 vCPUs (AMD EPYC).", "r²SCAN single point with band energies, 4 runs (8 atoms, 288 k-points): from 15 s (bands at 240 k-points) to 26 s (bands at 630 k-points) on 16 vCPUs (AMD EPYC), summing to 81 s.", "BoltzTraP2, band interpolation and Boltzmann transport, 3 runs (8 atoms, 6 bands): from 5 s (108 irreducible k-points) to 7 s (630 irreducible k-points) on 4 vCPUs (AMD EPYC), summing to 18 s.", "Together these used 25 vCPU-minutes."]}}